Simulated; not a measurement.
{"what": "The least recoil energy that knocks F off a surface, as in sputtering and in the ion step of plasma atomic layer etching", "surface": "bare TiN(100), then modified (N replaced by 3 F: 4 in the cell, or 5.6 per nm²)", "kick": "It's given to the F atom, along the outward normal.", "series": "Other records change the material, its ending, the modifier, its coverage, the kicked atoms or the angle.", "method": "Born–Oppenheimer molecular dynamics in plane-wave PAW DFT, with r²SCAN in VASP, a cutoff of 400 eV and no dipole correction. It has a shifted 2×2 mesh, Gaussian smearing of 0.2 eV, whose free energy it follows, and the PAW files F, N and Ti_pv.", "search": "The kicked atoms are given one common velocity, and the rest start still, at 0 K. Velocity Verlet moves them on VASP's forces, with no thermostat and a time step that keeps each move under about 0.1 Å. As bonds stretch, the electrons are solved again from spin-polarised starts, and a lower state is taken. A trial near the threshold then goes back to about where that state became the lower. The energy that it still gains is added to the outward motion of the kicked atoms and their ligands. A trial ends once the leading atom has turned back, or has come clear, with whatever it carries, by 2.5 Å more than the covalent radii's sum and at least 4 Å, or by 0.8 Å less once it's over the whole slab and pulled by under 0.2 eV/Å. One that does neither in 1.6 ps or 700 steps, or that nears the slab's next image, counts as not leaving. One that is clear counts as leaving if it has energy to spare. That is its kinetic energy along the normal, less the binding that remains and the numerical drift of the total energy, of which a hot molecule, or one with atoms that weren't kicked, is charged only its rise's share. The binding comes from the slab and the fragment calculated apart, each neutral and as it stands. Kicks are tried until one that takes it off and one that doesn't lie within 6%. That assumes that a stronger kick never does less, which can fail where the atom runs into others or can take them with it. Where that seemed likely, a weaker kick was tried too.", "limits": "This is one site and one direction, and counts only the first flight. What leaves is taken to be neutral, and the electrons stay in their lowest state that was found. Their total spin is free to change, which a real flight may be too quick for, and would then cost more. There are no vibrations, which would spread the threshold, and no spin–orbit coupling, which would lower it for a heavy open-shell atom. It isn't the ion energy at which sputtering begins, since an ion passes on only part of its energy, and that has to be turned outwards.", "check_against_measurements": "Three thresholds in r²SCAN were checked against electron-beam damage. A threshold's largest part is the energy to free an atom, which was checked by 24 elements' cohesive energies, without zero-point or spin–orbit terms. In r²SCAN those are a mean of 0.36 eV (6%) off, and the differences between elements 0.51 eV (25%), of which 94% have the right sign. The three thresholds meet the marks that were set beforehand, and those differences miss theirs, of 20%. Neither check has a surface of this sort, so it's unchecked.", "slab": "Ti₃₂F₁₂N₂₈, over 71 Å². The slab was cut from the bulk crystal, with 4 atomic layers. The lowest 2 are held at the bulk's places. The modified layer is the lowest, in r²SCAN+rVV10 in our DFT code, of those that learned potentials proposed after 16,860 trial structures. A plasma leaves a layer that is less ordered, and often thicker. Its lattice is r²SCAN+rVV10's, from our DFT code. Its free atoms were relaxed in r²SCAN in VASP, to a largest force of 0.04 eV/Å.", "threshold_in_r²SCAN": {"eV": 10.6, "between_eV": [10.21, 10.77], "found": "where the spare energy vanishes, by interpolation", "the_F_leaves_just_above_it_as": "F", "ratio_to_the_frozen_removal_energy": 1.58}, "the_kicked_atoms": {"about": "In r²SCAN, before the kick. Bonds are judged by distance, up to 1.25 times the covalent radii's sum, but none is counted between a compound's cations, and only one for an H on a non-metal. Bader's charges scatter by about 0.1 e between like atoms.", "kicked_mass_Da": 19.0, "depth_of_the_F_under_the_highest_atom_Å": 2.81, "bonds_to_the_rest_Å": {"F–Ti": [2.09, 2.22, 2.22]}, "Bader_charges_e": {"the_kicked_F": -0.79, "mean_of_the_atoms_that_hold_it": {"Ti": 1.84}}}, "frozen_removal_energy": {"about": "The energy to take the kicked atoms far away with every atom frozen, theirs and the slab's, as single points on the r²SCAN structure. The slab and the free atoms are each neutral, and each the lowest that a few starting spins led to. The other methods start from r²SCAN's electronic states, and only rVV10 has long-range dispersion. Nothing relaxes, so it's more than a desorption energy.", "eV": {"r²SCAN": 6.7, "r²SCAN+rVV10": 6.81, "PBEsol": 6.76, "RPBE": 6.05}, "the_methods": "agree that it costs energy", "spread_eV": 0.76, "spread_%_of_r²SCAN's": 11.4, "moments_in_r²SCAN_μB": {"free F": 1, "the slab that is left": 0.0}}, "trials_in_r²SCAN": [{"kick_eV": 9.677, "outcome": "F comes clear, but would fall back", "after_fs": 118, "steps_calculated": 71, "highest_rise_Å": 5.02, "kinetic_energy_along_the_normal_eV": 0.18, "binding_that_remains_eV": 1.33, "spare_eV": -1.3, "gained_by_changes_of_spin_state_eV": 0.02, "drift_of_the_total_energy_%_of_the_kick": 1.5}, {"kick_eV": 10.21, "outcome": "F comes clear, but would fall back", "after_fs": 104, "steps_calculated": 70, "highest_rise_Å": 5.51, "kinetic_energy_along_the_normal_eV": 0.87, "binding_that_remains_eV": 1.3, "spare_eV": -0.57, "gained_by_changes_of_spin_state_eV": 0.04, "drift_of_the_total_energy_%_of_the_kick": 1.3}, {"kick_eV": 10.77, "outcome": "F leaves", "after_fs": 94, "steps_calculated": 78, "highest_rise_Å": 5.72, "kinetic_energy_along_the_normal_eV": 1.77, "binding_that_remains_eV": 1.32, "spare_eV": 0.24, "gained_by_changes_of_spin_state_eV": 0.07, "drift_of_the_total_energy_%_of_the_kick": 2.0}], "the_slowest_flight_that_left": {"about": "In r²SCAN, after the kick of 10.77 eV. The rise, the kinetic energy and the pull are along the normal, for the centre of mass of the kicked atoms with any ligands that hung on them, less any that have broken away. Their moment is that within the PAW spheres, which hold only part of it.", "columns": ["fs", "rise_Å", "kinetic_energy_eV", "the_cell's_potential_energy_eV", "pull_back_eV_per_Å", "moment_μB"], "rows": [[5.21, 0.54, 10.11, 0.67, 2.01, 0.0], [10.69, 1.08, 8.72, 2.04, 3.24, 0.0], [15.65, 1.52, 7.1, 3.55, 3.91, 0.0], [22.46, 2.05, 5.13, 5.11, 3.14, 0.0], [30.44, 2.59, 3.84, 5.82, 1.69, 0.0], [37.9, 3.03, 3.28, 6.15, 0.93, 0.0], [47.58, 3.57, 2.79, 6.69, 0.86, 0.0], [56.26, 4.02, 2.47, 7.33, 0.71, 0.24], [67.34, 4.55, 2.17, 8.03, 0.5, 0.3], [77.07, 5.0, 1.98, 8.19, 0.38, 0.34], [89.36, 5.54, 1.81, 8.04, 0.24, 0.38]], "hardest_pull_eV_per_Å": 3.91, "at_a_rise_of_Å": 1.52, "as_F_comes_clear": {"angle_from_the_normal_deg": 0, "kinetic_energy_of_its_sideways_motion_eV": 0.0, "kinetic_energy_of_the_slab_eV": 1.29, "largest_move_of_an_atom_of_the_slab_Å": 0.72}}, "least_energy_of_a_particle_that_could_give_the_kick": {"about": "By the kinematics of one elastic head-on collision, from the r²SCAN threshold. They hold only for one direct hit from behind the atom, as by an electron that has crossed a thin foil, and aren't thresholds for a plasma's ions.", "an_ion_eV": {"He": 18.4, "Ne": 10.6, "Ar": 12.1, "Kr": 17.6, "Xe": 24.0}, "an_electron_keV": 84.8}, "tests_of_the_method": {"The frozen removal energy in r²SCAN on a shifted 4×4 mesh": {"eV": 6.74, "difference_eV": 0.04, "difference_%": 0.6}, "The frozen removal energy in r²SCAN with harder or semicore PAW files at 600 eV": {"eV": 6.71, "difference_eV": 0.01, "difference_%": 0.1}}, "structure": {"about": "In Å, with atoms counted from 0.", "cell": [[8.449, 0.0, 0.0], [0.0, 8.449, 0.0], [0.0, 0.0, 22.9]], "symbols": ["Ti", "Ti", "Ti", "Ti", "Ti", "Ti", "Ti", "Ti", "N", "N", "N", "N", "N", "N", "N", "N", "Ti", "Ti", "Ti", "Ti", "Ti", "Ti", "Ti", "Ti", "N", "N", "N", "N", "N", "N", "N", "N", "Ti", "Ti", "Ti", "Ti", "Ti", "Ti", "Ti", "Ti", "N", "N", "N", "N", "N", "N", "N", "Ti", "Ti", "Ti", "Ti", "Ti", "Ti", "Ti", "Ti", "N", "N", "N", "N", "F", "N", "F", "F", "F", "F", "F", "F", "F", "F", "F", "F", "F"], "positions": [[2.112, 4.224, 2.0], [4.224, 6.336, 2.0], [2.112, 0.0, 2.0], [4.224, 2.112, 2.0], [6.336, 4.224, 2.0], [0.0, 6.336, 2.0], [6.336, 0.0, 2.0], [0.0, 2.112, 2.0], [4.224, 4.224, 2.0], [6.336, 6.336, 2.0], [4.224, 0.0, 2.0], [6.336, 2.112, 2.0], [0.0, 4.224, 2.0], [2.112, 6.336, 2.0], [0.0, 0.0, 2.0], [2.112, 2.112, 2.0], [4.224, 4.224, 4.112], [6.336, 6.336, 4.112], [4.224, 0.0, 4.112], [6.336, 2.112, 4.112], [0.0, 4.224, 4.112], [2.112, 6.336, 4.112], [0.0, 0.0, 4.112], [2.112, 2.112, 4.112], [6.336, 4.224, 4.112], [0.0, 6.336, 4.112], [6.336, 0.0, 4.112], [0.0, 2.112, 4.112], [2.112, 4.224, 4.112], [4.224, 6.336, 4.112], [2.112, 0.0, 4.112], [4.224, 2.112, 4.112], [6.337, 4.292, 6.12], [0.0, 6.336, 6.196], [6.336, -0.04, 6.389], [0.0, 2.112, 6.27], [2.112, 4.263, 6.389], [4.224, 6.336, 6.196], [2.112, -0.068, 6.119], [4.225, 2.112, 6.27], [-0.026, 4.239, 6.298], [2.112, 6.343, 6.202], [0.026, -0.015, 6.297], [2.112, 2.082, 6.277], [4.25, 4.239, 6.298], [4.198, -0.015, 6.297], [6.337, 2.142, 6.277], [0.138, 4.122, 8.411], [2.112, 4.325, 10.359], [-0.138, 0.099, 8.411], [2.112, 2.214, 8.39], [4.086, 4.122, 8.411], [6.336, 8.342, 10.361], [4.363, 0.099, 8.411], [6.337, 2.007, 8.391], [4.224, 2.111, 8.371], [6.336, -0.099, 8.426], [0.0, 2.111, 8.371], [2.112, 4.321, 8.425], [0.0, 6.335, 8.287], [6.336, 6.33, 6.202], [0.126, 4.253, 10.402], [2.112, 0.03, 8.356], [-0.127, -0.038, 10.401], [4.098, 4.253, 10.402], [2.112, 5.962, 11.086], [6.337, 4.193, 8.356], [4.224, 6.335, 8.287], [4.351, 8.411, 10.401], [6.336, 6.711, 11.102], [6.337, 10.294, 10.455], [2.112, 2.369, 10.453]], "held_atoms": [0, 1, 2, 3, 4, 5, 6, 7, 8, 9, 10, 11, 12, 13, 14, 15, 16, 17, 18, 19, 20, 21, 22, 23, 24, 25, 26, 27, 28, 29, 30, 31], "kicked_atoms": [59], "direction_of_the_kick": [0, 0, 1], "moves_of_over_0.2_Å_by_the_end_of_the_trial_at_10.77_eV": {"Ti 48": [-0.01, 0.01, 0.3], "Ti 52": [0.01, -0.01, 0.3], "F 59": [0.0, 0.0, 5.72], "F 61": [0.05, -0.45, 0.14], "F 63": [-0.05, 0.46, 0.14], "F 65": [0.67, -0.12, 0.2], "F 69": [-0.68, 0.13, 0.21], "F 70": [-0.3, 0.03, -0.06], "F 71": [0.3, -0.02, -0.06]}}, "run_times": ["r²SCAN relaxation in VASP (72 atoms): 2,357 s on 32 vCPUs (AMD EPYC).", "single point in VASP (r²SCAN), 9 runs (71 to 72 atoms): 189 to 1,936 s each on 32 vCPUs (AMD EPYC, Intel Xeon).", "single points of a free atom or molecule in VASP, in several spin states (r²SCAN), 2 runs (1 atoms): 45 to 84 s each on 16 vCPUs (AMD EPYC).", "a leg of a r²SCAN trajectory in VASP, 9 runs (72 atoms): 2,911 to 10,031 s each on 32 vCPUs (AMD EPYC, Intel Xeon).", "single points in VASP (r²SCAN, r²SCAN+rVV10, PBEsol, RPBE), 2 runs (71 to 72 atoms): 266 to 321 s each on 32 vCPUs (AMD EPYC).", "single points of a free atom or molecule in VASP, in several spin states (r²SCAN, r²SCAN+rVV10, PBEsol, RPBE) (1 atoms): 59 s on 16 vCPUs (AMD EPYC).", "r²SCAN single point in VASP, with Bader's charges by critic2 (72 atoms): 277 s on 32 vCPUs (AMD EPYC)."]}